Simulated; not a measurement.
{"formula": "CaCN2", "space_group": "R-3m", "property": "point defect", "of": {"defect": "Mg on Ca's site"}, "method": {"name": "r²SCAN supercell at one k-point, searched from several starting structures in PBEsol, corrected for its size, and set against HSE06's band edges", "program": "VASP 6.6.1, with our DFT code for the band edges and the permittivity, and pydefect 0.10.1 for the correction", "known_error": "This sort of defect wasn't checked systematically, but donors' levels deeper than 0.1 eV were 0.4 eV from measured ones on average, and anion vacancies' 0.6 eV; formation energies were 0.5 eV off for Schottky and Frenkel pairs, nearly all in halides, and a like calculation of neutral oxygen vacancies was 0.8 eV off."}, "notes": ["Charges from +2 to −2 were calculated, in a supercell of 64 atoms whose images lie 9.8 Å apart. There, at one mean-value k-point, away from Γ, VASP relaxed 13 defect structures with PBEsol, and then, with r²SCAN, the best at each charge that the defect held. A relaxation stops, often at its first step in the second functional, once it is predicted to gain under 4 meV more in the first or 8 meV in the second, and that gain is counted. One that runs out of steps may have up to 50 meV left. The size correction (after Kumagai and Oba) uses a static permittivity of 6.1 to 10.3 by axis.", "N₂ is taken as no richer than at 1000 K and 1 bar, and all else is at 0 K.", "The remaining notes are on the crystal's structure and ground state.", "The gap in r²SCAN is typically 20 to 30% too narrow, by our tests."], "caution": "Some of these results are doubtful; see the notes after them.", "structure": {"cell": {"a": 3.683, "c": 14.795}, "sites": [["Ca", "3a", 0, 0, 0], ["C", "3b", 0, 0, 0.5], ["N", "6c", 0, 0, 0.417]], "relaxed_in": "r²SCAN", "starting_structure": "a measured one from the Crystallography Open Database"}, "values": {"host_band_gap_eV": 4.82, "stable_charges": [0], "transition_levels": [], "formation_energy_with_fermi_level_at_valence_band_top_eV": {"0": 0.24, "-2": 10.74}, "formation_energy_with_fermi_level_in_mid_gap_eV": 0.24, "growth_for_these_energies": {"favours_the_defect": "most", "chemical_potentials_from_elements_at_0_K_eV": {"Mg": -0.95, "Ca": -2.04}, "in_equilibrium_with": ["solid MgCN₂ from the Materials Project"]}}, "ground_state": {"method": "r²SCAN", "program": "our DFT code", "energy_above_hull_meV_per_atom": 0, "magnetic_order": "none"}, "notes_on_the_results": {"notes": ["Aligned by the mean electrostatic potential, HSE06's valence-band top lies 0.49 eV below r²SCAN's, and its conduction-band bottom 0.34 eV above r²SCAN's, whose gap is 3.99 eV with the supercell's settings. Unless it is said below, a deep level stays put while those edges move, so its depth changes by that edge's shift.", "No negative state was found to be stable in the gap (though the crossing (0/−2) lies only 0.43 eV inside the conduction band).", "At a charge of 0, it has 6 N at 2.26 Å, where Ca had 6 N at 2.46 Å. At a charge of +1 the defect has the localised hole. 40% of its orbital is on one N, with 36% on another N nearby. The first N's bond to C, of 1.23 Å, hardly changes, its bond to Mg, of 2.26 Å, lengthens by 0.02 Å, and its 2 bonds to Ca, of 2.48 Å, lengthen by 0.18 Å.", "The following capture's numbers are only for information, and aren't settled, since the energy of one of its two charges isn't. At a charge of +1 the defect can capture an electron from the conduction-band bottom, which frees 4.51 eV. The atoms then move, by 2.0 amu^½ Å in mass-weighted distance, and give 0.84 eV to phonons, so the emission peaks at 3.67 eV. Of that relaxation, 0.33 eV is the correction for the cell's size, mostly for the ions' polarisation beyond it. The motion and its forces are only those within the cell. By the forces that set off that motion, the phonons' mean energy is 63 meV, and so the Huang–Rhys factor is 13. That makes the band 0.54 eV wide at half its height in the cold, and 0.59 eV at 300 K. The two states' parabolas cross 4.0 eV up, which is the classical barrier to capture without light. Any error in HSE06's gap passes into these energies.", "A hole traps itself beside it by 0.31 eV, and in the perfect crystal by 0.17 eV, so the defect hardly binds it, and the energy and levels at a charge of +1 aren't counted.", "These numbers aren't settled, and are only for information. With the Fermi level at the valence-band top, the formation energy came out at −0.07 eV at a charge of +1. A localised carrier's energy is from an orbital of the distorted cell without it, and moves with its band edge from r²SCAN to HSE06. Counted from the valence-band top, the runs put the level (+1/0) at 0.31 eV.", "An electron that might trap itself beside it wasn't sought. Places off the site weren't searched at a charge of 0, and so small an ion may lie lower at one. Only the nearest neighbours are listed, so longer bonds may be left out. HSE06 often makes so wide a gap too narrow, by a few tenths of an eV or, in the widest, by over 2 eV, so levels may lie further from one edge or both than is given, and one just inside the true gap may be missed. The edges' error also passes into the formation energies of charged states, and of those with a shallow or localised carrier."]}, "run_times": {"this_property": ["Our DFT code, r²SCAN single point (4 atoms, 196 k-points): 3 s on 4 vCPUs (AMD EPYC).", "Our DFT code, HSE06 single point with band energies (4 atoms, 108 k-points, bands at 3 k-points): 8 s on 16 vCPUs (AMD EPYC).", "Our DFT code, r²SCAN single point with band energies (4 atoms, 320 k-points, bands at 4 k-points): 5 s on 4 vCPUs (AMD EPYC).", "Our DFT code, r²SCAN DFPT Γ-point phonons, permittivity and Born charges with their ground state (4 atoms, 196 k-points, further k-points of its own for the field's response): 13 s on 4 vCPUs (AMD EPYC).", "pydefect, finite-size charge corrections, 15 runs: 2 to 5 s each on 4 vCPUs, summing to 37 s.", "Its runs, timed or not, include those on the perfect crystal, and any on an element, but not those behind its hull of competing phases."]}}